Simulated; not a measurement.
{"formula": "TbRu2P2", "space_group": "I4/mmm", "property": "orbital make-up of the electronic states", "method": {"name": "r²SCAN, with Löwdin's projections of the states", "program": "our DFT code", "known_error": "In our tests on 61 crystals, our DFT code and VASP agreed within 0.05 eV on a centre and 1 point on a share nine times in ten, but another choice of orbitals often changes a share by 10 to 60% of itself, and typically moves a centre by 0.1 eV, or by 0.3 for an early metal's d and 0.7 for a metal's p."}, "notes": ["Our DFT code projects the states on free atoms' orbitals, made orthogonal by Löwdin's method, and our own script averages over energy, so counts and shares are approximate.", "A shell's centre is the mean energy of the middle 80% of its filled states, over all its element's atoms, and its marks are the means around their 10% and 90% points. Its count includes its share of the bonds, so a formally empty shell has one too.", "Energies are from the Fermi level, and states are counted down to −12 eV, or −17 for Tb 5d and P 3p. A shell may have gaps between its marks, so its centre is a mean and needn't be a level. Weight in a distant band can pull a mark far out, and the centre too.", "Densities of states are of both spins, and are converged to about 5%, except beside narrow peaks and in dips. Those at the Fermi level are averaged over about 0.1 eV, so beside a steep edge they take in its tail.", "The rest of the states lies in shells that aren't named, such as most elements' outer s, or in no orbital, as between the atoms. Most metals' empty p shells aren't projected on, so their neighbours' counts and shares take in part of that weight.", "The d shell of Tb is wide enough to take in part of the neighbours' states, so its weight in the filled states and at the Fermi level can be too high.", "The remaining notes are on the crystal's structure and ground state.", "Tb is calculated as trivalent, with its 4f electrons held in the core, so their moment and levels are left out. Its PAW file is pslibrary's, regenerated with an added f projector that was set by agreement with VASP."], "values": {"filled_shells": {"Tb 5d": {"electrons_per_atom": 2.2, "centre_eV": -3.38, "lower_mark_eV": null, "upper_mark_eV": -0.5}, "Ru 4d": {"electrons_per_atom": 7.4, "centre_eV": -3.28, "lower_mark_eV": -6.3, "upper_mark_eV": -1.1}, "P 3p": {"electrons_per_atom": 3.4, "centre_eV": -5.53, "lower_mark_eV": -7.6, "upper_mark_eV": -2.6}}, "states_at_the_fermi_level_per_eV_per_atom": 0.37, "mean_states_per_eV_per_atom_in_ranges_from_the_fermi_level": {"−1.5 to 0 eV": 0.5, "−0.3 to 0 eV": 0.38, "0 to 0.3 eV": 0.3, "0 to 1.5 eV": 0.52}, "shares_at_the_fermi_level_percent": {"Ru 4d": 50, "Tb 5d": 23, "P 3p": 15, "the rest": 12}, "states_at_the_fermi_level_per_eV_per_atom_of_its_element": {"Tb 5d": 0.44, "Ru 4d": 0.47, "P 3p": 0.14}}, "structure": {"cell": {"a": 4.033, "c": 9.575}, "sites": [["Tb", "2a", 0, 0, 0], ["Ru", "4d", 0, 0.5, 0.25], ["P", "4e", 0, 0, 0.3739]], "relaxed_in": "r²SCAN", "starting_structure": "a calculated one from the Materials Project"}, "ground_state": {"method": "r²SCAN", "program": "our DFT code", "energy_above_hull_meV_per_atom": 0, "magnetic_order_without_4f_moments": "none"}, "notes_on_the_results": {"notes": ["Part of Tb 5d lies far down, among the s bands, which pull its lower mark down to −9.6 eV, so that isn't given as a value.", "Within 1.5 eV of the Fermi level the density of states, per eV and atom and averaged over about 0.1 eV, is highest (0.94) at +1.25 eV. Within 1.5 eV of the Fermi level it is lowest (0.29) at +0.15 eV."]}, "run_times": {"this_property": ["Our DFT code, r²SCAN single point with density of states (5 atoms, 10×10×10 k-mesh, 18×18×18 k-mesh for the density of states): 31 s on 4 vCPUs (AMD EPYC)."]}}